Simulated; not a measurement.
{"formula": "C4H2Cl2N4O2", "space_group": "C2/c", "property": "point defect", "of": {"defect": "N vacancy", "site": ["N", "8f", 0.148, 0.1618, 0.0195]}, "method": {"name": "DD-RSH-CAM supercell at one k-point, with the atoms held where r²SCAN+rVV10 left them after a search in PBEsol, and corrected for its size", "program": "VASP 6.6.1, with our DFT code for the band gap and the permittivities, and pydefect 0.10.1 for the correction", "known_error": "Seven anion vacancies' levels were 0.2 eV from measured ones on average."}, "notes": ["Charges from +3 to −1 were calculated, in a supercell of 112 atoms whose images lie 9.3 Å apart. There, at one mean-value k-point, away from Γ, VASP relaxed 16 defect structures with PBEsol, and then, with r²SCAN+rVV10, the best at each charge that the defect held. A relaxation stops, often at its first step in the second functional, once it is predicted to gain under 4 meV more in the first or 8 meV in the second, and that gain is counted. One that runs out of steps may have up to 50 meV left. The size correction (after Kumagai and Oba) uses a static permittivity of 2.9 to 4.5 by axis. Of three sites it is on the one that is lowest at a charge of +3, by 0.62 and 1.38 eV in PBEsol. Its other charges were started only there, and on another site its levels may differ. Of the four sites that N has, only three were calculated.", "Only the nearest neighbours are listed, so longer bonds may be left out.", "In our tests on nine oxides of Zn, Cd or main-group metals, DD-RSH-CAM's gap was always wider than the measured one, by 0.7 eV on average. So this gap may be too wide, and levels may lie nearer one edge or both than is given.", "The remaining notes are on the crystal's structure and ground state.", "In a crystal of molecules, the gap in r²SCAN+rVV10 was typically 35 to 45% narrower than by G₀W₀ in our tests."], "caution": "Some of these results are doubtful; see the notes after them.", "structure": {"cell": {"a": 17.511, "b": 6.495, "c": 13.884, "beta": 115.71}, "sites": [["C", "8f", 0.1128, 0.4314, 0.1173], ["C", "8f", 0.1426, 0.3839, 0.6735], ["C", "8f", 0.1639, 0.3381, 0.0718], ["C", "8f", 0.2523, 0.3869, 0.6317], ["H", "8f", 0.0979, 0.0745, 0.0115], ["H", "8f", 0.1874, 0.1211, 0.9858], ["O", "8f", 0.0212, 0.4501, 0.3926], ["O", "8f", 0.022, 0.1569, 0.0758], ["N", "8f", 0.0335, 0.3415, 0.1002], ["N", "8f", 0.148, 0.1618, 0.0195], ["N", "8f", 0.2132, 0.2932, 0.6827], ["N", "8f", 0.2334, 0.4405, 0.0784], ["Cl", "8f", 0.0934, 0.2628, 0.7404], ["Cl", "8f", 0.1593, 0.238, 0.3646]], "relaxed_in": "r²SCAN+rVV10", "starting_structure": "a measured one from the Crystallography Open Database"}, "values": {"host_band_gap_eV": 5.24, "stable_charges": [1, 0, -1], "further_charges_may_be_stable": true, "transition_levels": [{"charges": "+1/0", "above_valence_band_eV": 3.47, "below_conduction_band_eV": 1.77}, {"charges": "0/-1", "above_valence_band_eV": 3.83, "below_conduction_band_eV": 1.41}]}, "ground_state": {"method": "r²SCAN+rVV10", "program": "our DFT code", "energy_above_hull_meV_per_atom": 369, "magnetic_order": "none"}, "notes_on_the_results": {"notes": ["VASP then ran DD-RSH-CAM on three of the defect's structures and on the perfect cell, with the atoms held. Those are the states that were stable in r²SCAN or might become so, and the hybrid hasn't tested any other charge. The valence-band top is the perfect cell's highest level, moved by r²SCAN's step from its k-point to the true top, and the gap of 5.2 eV is DD-RSH-CAM's by our DFT code. DD-RSH-CAM's share of exact exchange falls from 100% at short range to 33% at long range, which is the inverse of the crystal's electronic permittivity, and is half way between at 0.4 Å.", "As the Fermi level rises through the gap, the defect's charge seems to go from +1 to 0, then −1. (+1/0) lies 3.47 eV above the valence-band top and 1.77 eV below the conduction-band bottom. (0/−1) lies 3.83 eV above the valence-band top and 1.41 eV below the conduction-band bottom.", "Counting from the valence-band top, the study from r²SCAN+rVV10's energies, in HSE06's gap of 3.5 eV, has (+1/−1) at 2.50 eV. That puts (+1/−1) 1.00 eV below HSE06's conduction-band bottom.", "At a charge of +1, one H atom nearby moves 1.4 Å away from the site, and then has 1 N at 1.04 Å, while 2 other H atoms move 0.8 to 0.9 Å, and 4 atoms have between them formed 1 H–N bond of 1.04 Å and 1 C–H bond of 1.09 Å. At a charge of 0, with one unpaired electron and 81% of the atoms' spin on two C, two N and two O, one H atom nearby moves 1.4 Å away from the site, and then has 1 N at 1.04 Å, while 2 other H atoms move 0.9 Å, and 4 atoms have between them formed 1 H–N bond of 1.04 Å and 1 C–H bond of 1.09 Å. At a charge of −1, one H atom nearby moves 1.6 Å, into the empty site, and then has 1 C at 1.10 Å, while one other H atom moves 1.6 Å, and 3 atoms have between them formed 2 C–H bonds of 1.10 Å.", "At a charge of 0, DD-RSH-CAM leaves a force of 2.2 eV/Å, net of any in the perfect cell, on an atom, so that state might gain up to some tenths of an eV by relaxing.", "The study in r²SCAN has these doubts, which the hybrid hasn't tested. A separate search, for the crystal's doping limits, found this defect lower, with a formation energy at the valence-band top of 3.84 eV at a charge of −1, though perhaps on another site. So a stable charge or a level may be missing or wrong here.", "The remaining notes are on the crystal's structure and ground state.", "Its volume ends 7% smaller than in the measured structure from which it began. The calculation leaves out thermal and zero-point expansion."]}, "run_times": {"this_property": ["Our DFT code, r²SCAN DFPT permittivity and Born charges with their ground state (56 atoms, 24 k-points, further k-points of its own for the field's response): 32 s on 16 vCPUs (Intel Xeon).", "Our DFT code, RPA@r²SCAN dielectric matrix at one q-point with its ground state (56 atoms, 3 k-points, 2,968 empty bands, 100 eV screening cutoff): 6.1 min on 16 vCPUs (Intel Xeon).", "Our DFT code, DD-RSH-CAM single point (56 atoms, 16 k-points): 5.1 min on 32 vCPUs (Intel Xeon).", "Our DFT code, DD-RSH-CAM's screened stand-in single point with band energies (56 atoms, 16 k-points, bands at 2 k-points): 3.4 min on 32 vCPUs (Intel Xeon).", "Our DFT code, r²SCAN single point, 2 runs (56 atoms): 17 s (24 k-points) and 31 s (72 k-points) on 16 vCPUs (Intel Xeon).", "Our DFT code, r²SCAN single point with band energies, 4 runs (56 atoms): from 8 s (24 k-points, bands at 10 k-points) to 28 s (24 k-points, bands at 52 k-points) on 16 vCPUs, summing to 70 s.", "Our DFT code, HSE06 single point with band energies (56 atoms, 16 k-points, bands at 2 k-points): 7.0 min on 32 vCPUs (AMD EPYC).", "Our DFT code, r²SCAN DFPT Γ-point phonons, permittivity and Born charges with their ground state (56 atoms, 24 k-points, further k-points of its own for the field's response): 4.6 min on 16 vCPUs (Intel Xeon).", "pydefect, finite-size charge corrections, 20 runs: 2 to 3 s each on 4 vCPUs, summing to 46 s.", "Its runs, timed or not, include those on the perfect crystal, and the semilocal search for the defect's structures."]}}